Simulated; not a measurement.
{"formula": "IrPS", "space_group": "P2_13", "property": "point defect", "of": {"defect": "Se on S's site"}, "method": {"name": "r²SCAN supercell at one k-point, searched from several starting structures in PBEsol, corrected for its size, and set against HSE06's band edges", "program": "VASP 6.6.1, with our DFT code for the band edges and the permittivity, and pydefect 0.10.1 for the correction"}, "notes": ["An electron that might trap itself beside it wasn't sought. Only the nearest neighbours are listed, so longer bonds may be left out. In such a compound of Ir, HSE06's gap may be too wide as well as too narrow, and the levels' depths err with it. The edges' error also passes into the formation energies of charged states, and of those with a shallow or localised carrier.", "The remaining notes are on the crystal's structure and ground state.", "The gap in r²SCAN is typically 20 to 30% too narrow, by our tests."], "structure": {"cell": {"a": 5.667}, "sites": [["Ir", "4a", 0.2562, 0.2562, 0.2562], ["P", "4a", 0.8616, 0.8616, 0.8616], ["S", "4a", 0.64, 0.64, 0.64]], "relaxed_in": "r²SCAN", "starting_structure": "a calculated one from the Materials Project"}, "values": {"host_band_gap_eV": 2.71, "stable_charges": [0], "transition_levels": [], "formation_energy_with_fermi_level_at_valence_band_top_eV": {"0": 0.23}, "formation_energy_with_fermi_level_in_mid_gap_eV": 0.23, "growth_for_these_energies": {"favours_the_defect": "most", "chemical_potentials_from_elements_at_0_K_eV": {"Se": 0.0, "S": -0.34}, "in_equilibrium_with": ["solid IrPSe from our own calculations"]}}, "ground_state": {"method": "r²SCAN", "program": "our DFT code", "energy_above_hull_meV_per_atom": 14, "magnetic_order": "none"}, "notes_on_the_results": {"notes": ["Charges from +2 to −2 were calculated, in a supercell of 48 atoms whose images lie 9.8 Å apart. There, at one mean-value k-point, away from Γ, VASP relaxed 15 defect structures with PBEsol, and then, with r²SCAN, the best at each charge that the defect held. A relaxation stops, often at its first step in the second functional, once it is predicted to gain under 4 meV more in the first or 8 meV in the second, and that gain is counted. One that runs out of steps may have up to 50 meV left. The size correction (after Kumagai and Oba) uses a static permittivity of 15.6.", "Aligned by the mean electrostatic potential, HSE06's valence-band top lies 0.39 eV below r²SCAN's, and its conduction-band bottom 0.19 eV above r²SCAN's, whose gap is 2.13 eV with the supercell's settings. These values leave out spin–orbit coupling, which narrows the ground state's gap by 0.06 eV. Unless it is said below, a deep level stays put while those edges move, so its depth changes by that edge's shift.", "The defect is neutral at every Fermi level, with no level in the gap.", "At a charge of 0, it has 1 P at 2.27 Å and 3 Ir at 2.46 Å, where S had 1 P at 2.18 Å and 3 Ir at 2.41 Å.", "The remaining notes are on the crystal's structure and ground state.", "The crystal lies 14 meV per atom above another structure of this formula, one built by analogy with a form of IrSbS, in space group Pca2_1."], "on_the_method": {"known_error": "This sort of defect wasn't checked systematically, but donors' levels deeper than 0.1 eV were 0.4 eV from measured ones on average, and anion vacancies' 0.6 eV; formation energies were 0.5 eV off for Schottky and Frenkel pairs, nearly all in halides, and a like calculation of neutral oxygen vacancies was 0.8 eV off."}}, "run_times": {"this_property": ["Our DFT code, r²SCAN single point (12 atoms, 54 k-points): 9 s on 4 vCPUs (Intel Xeon).", "Our DFT code, HSE06 single point with band energies (12 atoms, 54 k-points, bands at 5 k-points): 49 s on 16 vCPUs (AMD EPYC).", "Our DFT code, r²SCAN single point with band energies (12 atoms, 5×5×5 k-mesh, bands at 4 k-points): 8 s on 4 vCPUs (Intel Xeon).", "Our DFT code, r²SCAN DFPT Γ-point phonons, permittivity and Born charges with their ground state (12 atoms, 5×5×5 k-mesh, further k-points of its own for the field's response): 25 s on 16 vCPUs (AMD EPYC).", "pydefect, finite-size charge corrections, 12 runs: 2 s each on 4 vCPUs (AMD EPYC), summing to 24 s.", "Its runs, timed or not, include those on the perfect crystal, and any on an element, but not those behind its hull of competing phases."]}}